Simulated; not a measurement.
{"formula": "K2CrS3", "space_group": "C2/c", "property": "magnetocrystalline anisotropy and orbital moments", "method": {"name": "r²SCAN with spin–orbit coupling, in the projected form, by second variation", "program": "dft", "known_error": "Our tests hardly cover such a crystal, and so don't give its error. r²SCAN has no unique form for spins that can tilt. On 60 random magnets with small cells, in the DFT code but with older PAW data and coarser k-meshes, the spin–orbit part in its multicollinear form, which we trust less, differed from the projected form's by a median of 21%, and had the other sign for 6. In the projected form, second variation came within 10% of self-consistent runs for 56 of the 58 of those that had both."}, "notes": ["These values belong to the calculated collinear order, which may well not be the real one, and another order would have others.", "The anisotropy is for 0 K, and includes the dipolar energy. We haven't tested the orbital moments against measurements.", "An element's sites are numbered as they come in the structure.", "The remaining notes are on the crystal's structure and ground state.", "Without a U, the gap in r²SCAN+rVV10 of a compound with moments on an open d shell can be several times too narrow.", "r²SCAN+rVV10 can choose the wrong magnetic order, or give one to a crystal that really has none."], "caution": "Some of these results are doubtful; see the notes after them.", "structure": {"cell": {"a": 11.412, "b": 8.157, "c": 6.474, "beta": 97.42}, "sites": [["K", "8f", 0.1583, 0.1592, 0.1926], ["Cr", "4e", 0, 0.5772, 0.25], ["S", "4e", 0, 0.8435, 0.25], ["S", "8f", 0.1308, 0.4571, 0.488]], "relaxed_in": "r²SCAN+rVV10", "starting_structure": "a calculated one from the Alexandria database"}, "values": {"anisotropy_constant_MJ_per_m3": 0.12, "anisotropy_energy_meV_per_magnetic_atom": 0.12, "easy_axis": "b", "hard_axis": "[−0.47 0 1]", "direction_is_clear_of_the_known_error": null, "spin_magnetisation_T": 0.16, "orbital_moments_μB": {"spins along b": {"Cr": -0.024, "S1": 0.007}, "spins along [0.65 0 1]": {"Cr": -0.018, "S1": -0.002}}}, "ground_state": {"method": "r²SCAN+rVV10", "program": "dft", "energy_above_hull_meV_per_atom": 61, "magnetic_order": "ferromagnetic", "kind_of_order_is_decided_in_this_method": false}, "notes_on_the_results": {"notes": ["These values may be far off, even in sign, since it is an insulator whose Cr has 2 of one spin's d orbitals, and none of the other's, over 80% full.", "Spin–orbit coupling is added to the collinear state by second variation. In r²SCAN the spin moments within atomic spheres are Cr 1.95, S1 −0.06, S2 −0.07 μB. Without spin–orbit coupling, and on a rough k-mesh, the gap is about 0.5 eV.", "The easiest direction comes out as b. Spins along [0.65 0 1] cost 0.116 meV per magnetic atom more, and along [−0.47 0 1], the hardest, 0.222. The barrier between the first two is K = 0.125 MJ/m³. In our tests on insulators semilocal functionals have missed by as much as this K, so which direction is easiest is in some doubt.", "In meV per magnetic atom, the energy along [0.65 0 1] less that along b is made of +0.120 from spin–orbit coupling in second variation and −0.004 from the dipolar fields between the atoms (without a sample's shape). Half the change in each element's spin–orbit energy is K −0.001, Cr +0.068, S +0.052. That splits what two elements cause together equally between them, and would add up to the first part if second order were exact.", "Orbital moments are means over a site's atoms, projected on orthogonalised (Löwdin) atomic orbitals, in second variation, and positive where parallel to the atom's spin.", "The anisotropy field 2|K|/M would be 2.01 T and the hardness 2.54, but no field, magnetic hardness or energy product is given as a value where μ₀M is under 0.2 T.", "The dipolar part is summed over the spin density of the run without spin–orbit coupling. It leaves out each atom's field on itself, taking an atom to be all the points that lie nearest to it.", "In its projected form, r²SCAN sees the spin density only along the direction that is being tested, so a tilt of the spins away from that direction has no exchange field.", "The finest k-mesh has 400 points, with a smearing of 0.05 eV. The directions are compared by their free energies at that smearing. The PAW data and the cutoff, of 528 eV, are the defaults of the DFT code.", "The remaining notes are on the crystal's structure and ground state.", "The magnetic order is undecided, since the lowest states are too close to rank with confidence.", "The gap depends on the order: in r²SCAN+rVV10 and on the same k-points, another state, with opposed spins and no net moment, has a gap that is 0.13 eV wider."]}, "run_times": {"this_property": ["r²SCAN single point (12 atoms, 50 k-points, spin-polarised): 27 s on 4 vCPUs (Intel Xeon).", "NumPy and SciPy, dipolar sum over the spin density: 12 s on 4 vCPUs (Intel Xeon).", "r²SCAN single point with force-theorem magnetic anisotropy, continued from the converged state, 2 runs (12 atoms, 50 k-points, spin-polarised): 84 s and 3.9 min (400-point k-mesh for the non-self-consistent bands) on 4 vCPUs (Intel Xeon).", "Together these used 24 vCPU-minutes."]}}